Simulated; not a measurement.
{"formula": "RbK2ScV2O8", "space_group": "P-3m1", "property": "relaxed structure and formation energy", "method": {"name": "r²SCAN", "program": "dft", "known_error": "On oxides and halides in our tests, it missed measured formation enthalpies by 0.07 eV per atom and volumes by 1% on average. Its competing phases and elements may have used any of our builds. Put on one zero, their energies agreed within 0.13 meV per atom in nine of ten, but about one magnetic run in fifty ended in another state."}, "notes": ["A learned potential took the relaxation's first steps, and DFT finished it. No distortion of lower symmetry was looked for, except any that an order of spins or orbitals brings, so the crystal may be unstable against one.", "The hull is built from a list of measured and predicted phases of these elements, in the same method. Most of those were relaxed by a learned potential and then loosely by DFT, which in a few left the potential's cell as it was.", "In our tests the cohesive energies of 22 transition metals missed by 0.4 eV per atom on average, and a compound carries its elements' errors in proportion.", "A label such as O1 counts that element's sites, in the structure's order.", "Our list of phases has no other structure of this formula, so none was compared.", "The relaxed crystal is itself among the listed phases, one from the Materials Project.", "In a chromate or an alkali metal's vanadate, the gap in r²SCAN can be too wide, as four were by 15 to 23% in our tests."], "values": {"formation_energy_eV_per_atom": -2.793, "energy_above_hull_meV_per_atom": 0, "cohesive_energy_eV_per_atom": 5.55, "band_gap_eV": 3.53, "gap_is_direct": false, "least_direct_gap_eV": 3.65, "density_g_per_cm3": 3.35, "volume_Å3_per_atom": 15.53, "magnetic_order": "none", "dimensions_of_bonding": 3, "is_polar": false, "nearest_neighbours_Å": {"V–O": 1.65, "Sc–O": 2.11, "K–O": 2.62, "Rb–O": 3.05}, "neighbours": {"Rb": "12 O (6 at 3.05 and 6 at 3.34 Å)", "K": "10 O (1 at 2.62, 6 at 2.89 and 3 at 3.12 Å)", "Sc": "6 O at 2.11 Å [ScO₆ octahedron]", "V": "4 O (1 at 1.65 and 3 at 1.73 Å) [VO₄ tetrahedron]", "O1": "1 V at 1.65 Å, 1 K at 2.62 Å and 3 Rb at 3.34 Å", "O2": "1 V at 1.73 Å, 1 Sc at 2.11 Å (V–O–Sc 165°), 3 K (2 at 2.89 and 1 at 3.12 Å) and 1 Rb at 3.05 Å"}, "shortest_distances_of_other_pairs_Å": {"K–V": 3.27, "K–Sc": 3.63, "Rb–Sc": 3.77, "Sc–V": 3.81, "Rb–V": 3.85}, "lowest_mixture_of_other_formulas": [{"formula": "K3ScV2O8", "space_group": "P-3m1", "share_of_atoms": 0.667, "formation_energy_eV_per_atom": -2.785, "structure_is_from": "the Materials Project"}, {"formula": "Rb3ScV2O8", "space_group": "P-3m1", "share_of_atoms": 0.333, "formation_energy_eV_per_atom": -2.77, "structure_is_from": "the Materials Project"}], "energy_above_that_mixture_meV_per_atom": -13}, "structure": {"cell": {"a": 5.773, "c": 7.53}, "sites": [["Rb", "1a", 0, 0, 0], ["K", "2d", "1/3", "2/3", 0.3104], ["Sc", "1b", 0, 0, 0.5], ["V", "2d", "1/3", "2/3", 0.7441], ["O", "2d", "1/3", "2/3", 0.963], ["O", "6i", 0.1708, 0.8292, 0.6639]], "relaxed_in": "r²SCAN", "before_relaxation": {"source": "a calculated one from the Materials Project", "space_group": "P-3m1", "cell": {"a": 5.783, "c": 7.523}, "sites": [["Rb", "1a", 0, 0, 0], ["K", "2d", "1/3", "2/3", 0.313], ["Sc", "1b", 0, 0, 0.5], ["V", "2d", "1/3", "2/3", 0.7461], ["O", "2d", "1/3", "2/3", 0.9669], ["O", "6i", 0.1706, 0.8294, 0.6647]]}}, "notes_on_the_results": {"notes": ["Through its 6 O, Sc shares corners with 6 V. Through its 4 O, V shares corners with 3 Sc. That count leaves out Rb and K.", "The formation energy is relative to bcc Rb, bcc K, hcp Sc (ferromagnetic in r²SCAN, unlike the real metal; the moments lower that metal by about 40 meV per Sc atom), bcc V and O₂ molecules.", "No moments survive from a start with parallel spins.", "The band gap is indirect, from M to Γ. The least direct gap lies at Γ."]}, "run_times": {"relaxation_and_ground_state": ["r²SCAN single point, 2 runs (14 atoms): 19 s (48 k-points, spin-polarised) and 30 s (240 k-points) on 4 vCPUs (Intel Xeon).", "r²SCAN relaxation (14 atoms, 48 k-points, 6 steps): 9 s on 4 vCPUs (Intel Xeon 6975P-C).", "r²SCAN single point with band energies, 2 runs (14 atoms, 48 k-points): 8 s (bands at 14 k-points) and 12 s (bands at 38 k-points) on 4 vCPUs (Intel Xeon Platinum 8488C).", "Together these used 5.2 vCPU-minutes."]}}